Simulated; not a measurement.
{"formula": "CuCo2O4", "space_group": "I4_1/amd", "property": "electric field gradients and quadrupole couplings", "method": {"name": "r²SCAN+U (U = 3 eV on Cu and 2.3 eV on Co)", "program": "dft", "known_error": "In our tests on 74 crystals, none a known magnet or with a U, 83 quadrupole couplings lay typically 10% from the measured ones, but small ones can be far off, and in four salts with nearly degenerate d orbitals Fe's Mössbauer splittings were mostly 1.6 to 3 times too large."}, "notes": ["The gradients are for atoms at rest. Vzz is the tensor's principal value of largest size. A coupling is the size of eQVzz/h, for the isotope's tabulated quadrupole moment Q (Stone, IAEA, INDC(NDS)-0833, 2021).", "The remaining notes are on the crystal's structure and ground state.", "A non-collinear magnetic order, of which none was calculated, may be lower.", "In our tests on ten oxides and oxychlorides of divalent Cu, the gap in r²SCAN with a U missed measured ones by 0.4 eV on average, and was from 1.0 too narrow to 0.4 too wide.", "r²SCAN+U can choose the wrong magnetic order, or give one to a crystal that really has none.", "Where Cu is beyond divalent, the gap and the moments can be false: r²SCAN with a U gave both to LaCuO₃, whose films are paramagnetic metals (Wang et al., arXiv:2504.07369, 2025).", "With a U, an order of the d orbitals can distort a crystal far more than it really does."], "caution": "Some of these results are doubtful; see the notes after them.", "structure": {"origin_choice": 2, "cell": {"a": 5.869, "c": 7.495}, "sites": [["Cu", "4a", 0, 0.75, 0.125], ["Co", "8d", 0, 0, 0.5], ["O", "16h", 0, 0.0407, 0.2478]], "relaxed_in": "r²SCAN+U (U = 3 eV on Cu and 2.3 eV on Co)", "starting_structure": "a calculated one from the Open Quantum Materials Database"}, "values": {"sites": {"Cu": {"Vzz_1e21_V_per_m2": -20.5, "asymmetry": 0.04, "Vzz_axis": "along c", "isotope": "63Cu", "quadrupole_coupling_size_MHz": 109, "highest_NQR_line_MHz": 54.4}, "Co": {"Vzz_1e21_V_per_m2": 1.37, "asymmetry": 0.12, "isotope": "59Co", "quadrupole_coupling_size_MHz": 13.9, "highest_NQR_line_MHz": 2.98}, "O": {"Vzz_1e21_V_per_m2": -1.51, "asymmetry": 0.96, "isotope": "17O", "quadrupole_coupling_size_MHz": 0.932, "highest_NQR_line_MHz": 0.248}}}, "ground_state": {"method": "r²SCAN+U", "program": "dft", "energy_above_hull_meV_per_atom": 2, "magnetic_order": "antiferromagnetic"}, "notes_on_the_results": {"notes": ["By Löwdin's projections, Cu's d orbitals hold 9.26 electrons, and dxy + dx²−y² − (dxz + dyz)/2 − dz² is −0.65, with z along the axis of Vzz. These counts move charge from anions to cations, so they compare only between sites with like neighbours, and to about 0.03 electron. A positive imbalance makes Vzz more positive, but uneven p orbitals, which aren't counted, often outweigh it.", "The gradients are those of the magnetic state, whose order, uneven filling of the orbitals or slight distortion can give a site a gradient or an asymmetry that the structure's symmetry forbids. Where it makes a site's atoms differ, the largest is given. Vzz runs from +1.20 to +1.37 at Co and from −1.51 to −1.23 at O. An NQR line leaves out the hyperfine field of that order, which would split it.", "Where the asymmetry is near 1, Vzz's sign and axis say little.", "The remaining notes are on the crystal's structure and ground state.", "The crystal's relaxation began in space group Fd-3m with 14 atoms in the primitive cell, and didn't keep that symmetry.", "The electrons with a U may settle in several states, and this is the lowest that a search found in this cell."]}, "run_times": {"this_property": ["r²SCAN+U single point with electric field gradients (28 atoms, 192 k-points, spin-polarised): 2.1 min on 16 vCPUs (AMD EPYC).", "r²SCAN+U single point (28 atoms, 192 k-points, spin-polarised): 2.6 min on 16 vCPUs (AMD EPYC).", "Together these used 77 vCPU-minutes."]}}